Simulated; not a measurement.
{"formula": "YMg5Ir2", "space_group": "Immm", "property": "optical response and colour of a metal", "method": {"name": "r²SCAN", "program": "dft", "known_error": "In our tests on 21 metals, its reflectance near 633 nm missed the measured one by 4 percentage points in the median, but by 19 to 28 in copper, TiN and AuAl₂, and in an earlier test by 38 in VN."}, "notes": ["The spectrum is that of independent particles, without local fields or spin–orbit coupling. The free electrons' damping isn't calculated, but taken as 0.1 eV. The transitions between bands are smeared by 0.1 eV, and their lifetimes, which would smooth peaks and dips, are left out.", "A reflectance is a flat surface's at normal incidence, and the colour is that of its mirror reflection in daylight. They and ε are means over polarisations. The film is free-standing and has that mean ε, and the sunlight is AM1.5G. The sphere is far smaller than the wavelength, and a value for a range is a mean over photon energy. The dip is the lowest clear local minimum from 390 to 750 nm, and its place is only rough.", "The lowest plasmon is taken as the first energy at which ε₁ rises through zero with an ε₂ under 2, or under 5 if that zero is sharp. The strongest peak of energy loss can lie far higher. Over 8 eV ε₁ often grazes zero, so the plasmon can be many eV wide, and another zero could have counted. Its energy hasn't been tested against measurement."], "values": {"unscreened_plasma_energy_of_free_electrons_eV": 4.4, "least_unscreened_plasma_energy_over_polarisations_eV": 4.08, "polarisation_of_plasmon_and_onset": "along c", "lowest_plasmon_eV": 12.1, "interband_onset_eV": null, "reflectance_percent": {"450 nm": 54, "550 nm": 61, "633 nm": 63, "650 nm": 64}, "permittivity_at_633_nm": {"ε1": -7.7, "ε2": 17}, "dip_in_reflectance": {"wavelength_nm": 410, "reflectance_percent": 52}, "interband_ε2": {"0.5 eV": 55, "0.75 eV": 40, "1 eV": 40, "1.25 eV": 33, "1.5 eV": 26, "2 eV": 17, "3 eV": 11, "5 eV": 3.5}, "plasmonic_quality_−ε1/ε2_at_633_nm": 0.45, "colour_CIELAB": {"L*": 82, "a*": -1, "b*": 6, "C*": 7}, "sunlight_absorbed_by_an_opaque_piece_percent": 35, "daylight_through_a_10_nm_film_percent": 27, "width_of_hyperbolic_range_eV": 0.0, "absorption_of_a_small_sphere_in_water_um2_per_um3": {"400 to 700 nm": 20, "700 to 1350 nm": 4.5}, "mean_interband_ε2_from_800_to_2500_nm": 37}, "structure": {"cell": {"a": 4.185, "b": 8.215, "c": 9.491}, "sites": [["Y", "2a", 0, 0, 0], ["Mg", "2d", 0.5, 0, 0.5], ["Mg", "8l", 0, 0.1805, 0.3291], ["Ir", "4j", 0.5, 0, 0.2247]], "relaxed_in": "r²SCAN", "starting_structure": "a calculated one from the Alexandria database"}, "ground_state": {"method": "r²SCAN", "program": "dft", "energy_above_hull_meV_per_atom": 68, "magnetic_order": "none"}, "notes_on_the_results": {"notes": ["The free electrons' plasma energy is 4.40 eV (4.5 along a, 4.1 along b and 4.6 along c). The plasmon is given for light polarised along c, where the crystal conducts best. With the transitions between bands, the lowest plasmon lies at 12.10 eV, where that polarisation's ε₁ rises through zero and ε₂, with the free electrons' part, is 1.0.", "For light polarised along c, the ε₂ of the transitions between bands is already over 1 at 0.3 eV, the lowest energy that is looked at, so no onset is given. A clear window, in which it stays under 1 just above the plasmon, is looked for only where the plasmon lies under 5 eV.", "At 633 nm, depending on the polarisation, it reflects 59% along a, 63% along b and 67% along c, a contrast of 9 points by the unrounded values.", "The absorption of a small sphere of it in water has no strong, clear peak between 0.5 and 5 eV, but rises to 129 μm² per μm³ by 5 eV. The sphere's plasmon needs ε₁ near −3.5 and a small ε₂.", "From 0.89 eV to 1.36 eV, ε₁ is negative for one polarisation and positive for another. But to count as hyperbolic it has to be larger in size than ε₂ in both, and no such range is 0.05 eV wide. Within that stretch it comes nearest at 1.04 eV, where ε is 7.6 + 31i along a, −17 + 45i along b and −22 + 47i along c."]}, "run_times": {"this_property": ["r²SCAN single point with independent-particle optics (8 atoms, 432 k-points, 216-point k-mesh for the optics, 112 bands, k·p interpolation between the k-points): 69 s on 4 vCPUs (AMD EPYC)."]}}